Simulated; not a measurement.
{"formula": "TaW4", "space_group": "I4/m", "property": "plasma frequency and Fermi velocity", "method": {"name": "r²SCAN", "program": "The DFT code and BoltzTraP2 26.3.1", "known_error": "In our tests on 28 metals, its plasma frequencies missed the measured ones by 13% in the median and were mostly too high, most of all in the magnets Fe and FeSn, at 1.7 and 2.6 times the measured."}, "notes": ["BoltzTraP2 interpolated the bands from 860 irreducible k-points. The sums over the Fermi surface are at 300 K, without spin–orbit coupling. The plasma frequency is Drude's, unscreened. All electrons are taken to have one mean free path λ, which isn't calculated. Correlations that make electrons heavier are left out."], "structure": {"cell": {"a": 7.138, "c": 3.188}, "sites": [["Ta", "2a", 0, 0, 0], ["W", "8h", 0.197, 0.3988, 0]], "relaxed_in": "r²SCAN", "starting_structure": "a calculated one from the Alexandria database"}, "values": {"plasma_frequency_eV": 6.59, "rms_fermi_velocity_1e5_m_per_s": 8.71, "resistivity_times_mean_free_path_1e-16_ohm_m2": 10.6, "lowest_plasma_frequency_eV": 6.55, "highest_plasma_frequency_eV": 6.66, "resistivity_times_mean_free_path_along_best_axis_1e-16_ohm_m2": 10.4, "resistivity_times_mean_free_path_along_worst_axis_1e-16_ohm_m2": 10.7}, "ground_state": {"method": "r²SCAN", "program": "dft", "energy_above_hull_meV_per_atom": 3, "magnetic_order": "none"}, "notes_on_the_results": {"notes": ["The plasma frequency is 6.55 eV in the ab plane and 6.66 along c, with a root mean square of 6.59.", "The resistivity times λ is 10.7 × 10⁻¹⁶ Ω m² in the ab plane and 10.4 along c, with a harmonic mean of 10.6."]}, "run_times": {"this_property": ["r²SCAN single point with band energies, 4 runs (5 atoms, 648 k-points): from 9 s (bands at 143 k-points) to 15 s (bands at 404 k-points) on 4 vCPUs (AMD EPYC), summing to 51 s.", "r²SCAN single point with band energies (5 atoms, 648 k-points, bands at 860 k-points): 11 s on 16 vCPUs (AMD EPYC).", "BoltzTraP2, band interpolation and Boltzmann transport, 3 runs (5 atoms, 4 bands): from 8 s (143 irreducible k-points) to 10 s (860 irreducible k-points) on 4 vCPUs (AMD EPYC), summing to 26 s.", "Together these used 8.1 vCPU-minutes."]}}